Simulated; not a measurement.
{"formula": "Ba3P14", "space_group": "P2_1/c", "property": "lattice thermal conductivity", "of": {"temperature_K": 600}, "method": {"name": "the phonons' Boltzmann equation with three-phonon, four-phonon and isotope scattering, and wave-like tunnelling between branches, on forces from r²SCAN", "program": "The DFT code, phono3py 4.13 and FourPhonon 1.3, with our own scripts for the force constants", "known_error": "In our test of r²SCAN near 300 K on 7 crystals with such strongly damped phonons, it was typically a factor of 1.4 from the measured value, and mostly too low."}, "notes": ["The conductivity is a mean over directions, for the perfect lattice as it is at 0 K, whether or not that survives to this temperature.", "The force constants were fitted to the forces in 70 randomly displaced supercells, with Born charges found by perturbation theory with r²SCAN.", "The strongest bonds set the cubic forces' share, which says little of a loosely held atom.", "The carriers' medians are weighted by the heat that each mode carries, and that of the free path needn't be the product of the other two. These medians follow whichever modes still carry the heat, so more scattering can raise them.", "Branches are counted from the lowest at each wavevector.", "The phonons' mesh has 105 wavevectors, and a listed mode's share of the heat is that of all its equivalent wavevectors together. The modes nearest Γ also stand for the longer waves that the mesh misses, so their shares, and those of the lowest frequencies, depend on the mesh. The four-phonon rates are sampled at random, so the lifetime and share of a mode that is scattered mostly that way can be far off.", "Tunnelling between branches is in the conductivity, and is left out of the shares of the heat and of the medians.", "An element's sites are numbered in the order in which the structure lists them.", "Wavevectors q are in the reciprocal axes of the conventional cell.", "The remaining notes are on the crystal's structure and ground state.", "The gap in r²SCAN is typically 20 to 30% too narrow, by our tests."], "caution": "Some of these results are doubtful; see the notes after them.", "values": {"conductivity_W_per_m_K": 0.46, "conductivity_by_axis_W_per_m_K": {"a": 0.53, "b": 0.41, "c": 0.46}, "principal_conductivities_W_per_m_K": [0.41, 0.45, 0.54], "isotopically_pure_conductivity_W_per_m_K": 0.46, "conductivity_in_100_nm_grains_W_per_m_K": 0.43, "conductivity_by_axis_within_one_100_nm_grain_W_per_m_K": {"a": 0.49, "b": 0.39, "c": 0.42}, "frequency_below_which_heat_is_carried_in_100_nm_grains_cm-1": {"50%": 30, "90%": 79}, "percent_of_heat_by_the_lowest_three_branches_in_100_nm_grains": 61, "lattice_thermal_diffusivity_mm2_per_s": 0.3, "isochoric_heat_capacity_MJ_per_m3_K": 1.54, "heat_carriers": {"median_free_path_nm": 7.2, "median_speed_km_per_s": 1.7, "median_lifetime_ps": 4.2, "percent_of_heat_capacity_that_carries_half_the_heat": 0.58}, "frequency_below_which_heat_is_carried_cm-1": {"50%": 28, "90%": 75}, "percent_of_heat_by_frequency_cm-1": {"0 to 20": 25, "20 to 30": 29, "30 to 40": 16, "40 to 50": 9, "50 to 60": 4, "60 to 70": 4, "70 to 80": 4, "80 to 90": 3, "90 to 100": 2, "over 100": 4}, "percent_of_heat_by_branch": {"1": 27, "2": 19, "3": 19, "4": 4, "5": 5, "6": 2, "7 to 102": 24}, "modes_that_carry_the_most_heat": [{"branch": 3, "at": "q = (1/7, 0, −1/5)", "equivalent_wavevectors": 2, "frequency_cm-1": 28, "speed_km_per_s": 3.5, "lifetime_ps": 7.4, "percent_of_heat": 5.4}, {"branch": 3, "at": "q = (0, 0, 1/5)", "equivalent_wavevectors": 2, "frequency_cm-1": 20, "speed_km_per_s": 3.0, "lifetime_ps": 12, "percent_of_heat": 5.3}, {"branch": 1, "at": "q = (0, 0, 1/5)", "equivalent_wavevectors": 2, "frequency_cm-1": 12, "speed_km_per_s": 1.9, "lifetime_ps": 21, "percent_of_heat": 3.9}, {"branch": 1, "at": "q = (1/7, 0, −1/5)", "equivalent_wavevectors": 2, "frequency_cm-1": 14, "speed_km_per_s": 1.9, "lifetime_ps": 15, "percent_of_heat": 3.2}, {"branch": 3, "at": "q = (1/7, 0, 0)", "equivalent_wavevectors": 2, "frequency_cm-1": 30, "speed_km_per_s": 3.2, "lifetime_ps": 5.4, "percent_of_heat": 3.1}, {"branch": 1, "at": "q = (0, 1/3, 0)", "equivalent_wavevectors": 2, "frequency_cm-1": 17, "speed_km_per_s": 1.9, "lifetime_ps": 9.3, "percent_of_heat": 2.6}, {"branch": 1, "at": "q = (0, 1/3, 1/5)", "equivalent_wavevectors": 4, "frequency_cm-1": 19, "speed_km_per_s": 1.8, "lifetime_ps": 6.6, "percent_of_heat": 2.3}, {"branch": 1, "at": "q = (1/7, 1/3, −1/5)", "equivalent_wavevectors": 4, "frequency_cm-1": 21, "speed_km_per_s": 1.8, "lifetime_ps": 6.5, "percent_of_heat": 2.2}], "heat_capacity_weighted_anharmonic_linewidth_percent_of_frequency": 7.8, "that_linewidth_without_four_phonon_scattering_percent": 3.0, "cubic_forces_at_classical_thermal_displacements_percent_of_harmonic": 24, "four_phonon_percent_of_heat_carrying_phonons_scattering": 15, "tunnelling_percent_of_conductivity": 42}, "structure": {"cell": {"a": 6.563, "b": 13.136, "c": 12.097, "beta": 122.28}, "sites": [["Ba", "2a", 0, 0, 0], ["Ba", "4e", 0.1783, 0.1518, 0.3841], ["P", "4e", 0.0534, 0.1512, 0.6494], ["P", "4e", 0.263, 0.2247, 0.1431], ["P", "4e", 0.2807, 0.011, 0.686], ["P", "4e", 0.296, 0.0864, 0.8557], ["P", "4e", 0.3732, 0.7141, 0.7258], ["P", "4e", 0.3884, 0.6815, 0.5525], ["P", "4e", 0.4083, 0.5632, 0.8142]], "relaxed_in": "r²SCAN", "starting_structure": "a measured one from the Crystallography Open Database"}, "ground_state": {"method": "r²SCAN", "program": "dft", "energy_above_hull_meV_per_atom": 0, "magnetic_order": "none"}, "notes_on_the_results": {"notes": ["The direction of the lowest principal value lies along b.", "The conductivity would be 13% higher without four-phonon scattering, and unchanged in the relaxation-time approximation.", "Our own correction for the longest sound waves, which phono3py's mesh samples poorly, gives 11% of the conductivity.", "The grains' walls are taken to scatter every phonon. The conductivity in grains includes 0.20 W/(m K) of tunnelling, which was calculated again with the walls' scattering added to the modes' widths. The values by axis within one grain include tunnelling.", "Tunnelling isn't calculated again for the mean values without four-phonon scattering and with one isotope of each element, but is held at 0.20 W/(m K).", "By the fitted force constants, the lowest optical mode at Γ is 41 cm⁻¹, with 82% of its kinetic energy on Ba (61% on Ba2 and 21% on Ba1) and 18% on P; and the lowest mode of the waves that double the cell, at q = (0, 1/2, 0), is 25 cm⁻¹, moving the atoms mostly along c, with 53% of its kinetic energy on Ba (38% on Ba2 and 15% on Ba1) and 47% on P. Under 40 cm⁻¹ the fit can be off by tens of cm⁻¹, and can hide a weak instability. A mode can be low because its atoms are heavy, so these shares needn't show which atom is held most loosely.", "At 600 K its phonons are strongly damped. Heat then also shifts their frequencies, which is left out, and can change the value by a third or more.", "A separate calculation of its harmonic spectrum, by frozen waves, found no imaginary mode at its own wavevectors."]}, "run_times": {"this_property": ["Drawing of randomly displaced supercells: 3 s on 4 vCPUs (AMD EPYC).", "r²SCAN single point, 74 runs: from 9 s (102 atoms, 3 k-points) to 1.8 min (170 atoms, 2×2×2 k-mesh) on 16 vCPUs, summing to 34 min.", "r²SCAN DFPT permittivity and Born charges with their ground state (34 atoms, 16 k-points, further k-points of its own for the field's response): 2.3 min on 16 vCPUs (AMD EPYC).", "phono3py and FourPhonon, phonon Boltzmann transport with three-phonon scattering and randomly sampled four-phonon processes, after a fit of force constants to given forces (34 atoms, 105 three-phonon q-points): 11 min on 16 vCPUs (AMD EPYC).", "Together these used 13 vCPU-hours."]}}